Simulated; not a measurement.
{"formula": "Fe3Co2", "space_group": "R-3m", "property": "relaxed structure and formation energy", "method": {"name": "r²SCAN", "program": "dft", "known_error": "On magnetic metals in our tests, it missed measured formation enthalpies by 0.08 eV per atom and volumes by 2% on average. Its competing phases and elements may have used one too. Put on one zero, their energies agreed within 0.13 meV per atom in nine of ten, but about one magnetic run in fifty ended in another state."}, "notes": ["A learned potential took the relaxation's first steps, and DFT finished it. No distortion of lower symmetry was looked for, except any that an order of spins or orbitals brings, so the crystal may be unstable against one.", "The hull is built from a list of measured and predicted phases of these elements, in the same method. Most of those were relaxed by a learned potential and then loosely by DFT, which in a few left the potential's cell as it was.", "In our tests the cohesive energies of 22 transition metals missed by 0.4 eV per atom on average, and a compound carries its elements' errors in proportion.", "The states at the Fermi level are averaged over about 0.1 eV.", "A label such as Fe1 counts that element's sites, in the structure's order.", "The formation energy is relative to ferromagnetic bcc Fe and ferromagnetic fcc Co (lower in r²SCAN than its usual form).", "r²SCAN puts the magnetic metals Cr, Fe and Co too low in energy beside many of their compounds, so one that has been made can seem unstable, most of all where that element is among its competing phases. In our tests, the formation energies of CoSb, Co₂P, Zr₂Co, HfCo₂, FeGe, FeSi and Cr₃Si lay about 0.1 to 0.2 eV per atom above measured ones, but those of Pt's alloys with Cr or Fe (CrPt₃, FePt, FePt₃ and Fe₃Pt) lay about as far below.", "r²SCAN can give a metal moments that are too large, or that the real one lacks, and can choose the wrong order."], "structure": {"cell": {"a": 4.015, "c": 12.312}, "sites": [["Fe", "3a", 0, 0, 0], ["Fe", "6c", 0, 0, 0.2031], ["Co", "6c", 0, 0, 0.4005]], "relaxed_in": "r²SCAN", "before_relaxation": {"source": "a calculated one from the Alexandria database", "space_group": "R-3m", "cell": {"a": 4.021, "c": 12.363}, "sites": [["Fe", "3a", 0, 0, 0], ["Fe", "6c", 0, 0, 0.201], ["Co", "6c", 0, 0, 0.3995]]}}, "values": {"formation_energy_eV_per_atom": -0.158, "energy_above_hull_meV_per_atom": 33, "cohesive_energy_eV_per_atom": 4.85, "band_gap_eV": 0.0, "states_at_fermi_level_per_eV_per_atom": 0.42, "unenhanced_sommerfeld_coefficient_mJ_per_K2_per_mol_of_atoms": 0.99, "density_g_per_cm3": 8.27, "volume_Å3_per_atom": 11.46, "magnetic_order": "ferromagnetic", "kind_of_order_is_decided_in_this_method": true, "net_moment_μB_per_formula_unit": 12.14, "dimensions_of_bonding": 3, "is_polar": false, "nearest_neighbours_Å": {"Fe–Co": 2.43}, "neighbours": {"Fe1": "6 Co at 2.46 Å and 8 Fe (2 at 2.50 and 6 at 2.82 Å)", "Fe2": "7 Co (1 at 2.43, 3 at 2.45 and 3 at 2.86 Å) and 7 Fe (3 at 2.49, 1 at 2.50 and 3 at 2.82 Å)", "Co": "10 Fe (7 at 2.43 to 2.46 and 3 at 2.86 Å) and 4 Co (1 at 2.45 and 3 at 2.85 Å)"}, "lowest_mixture_of_other_formulas": [{"formula": "Fe5Co3", "space_group": "Im-3m", "share_of_atoms": 0.6, "formation_energy_eV_per_atom": -0.182, "structure_is_from": "the Materials Project"}, {"formula": "Fe9Co7", "space_group": "Pm-3m", "share_of_atoms": 0.4, "formation_energy_eV_per_atom": -0.205, "structure_is_from": "the Materials Project"}], "energy_above_that_mixture_meV_per_atom": 33}, "notes_on_the_results": {"notes": ["Another structure of this formula, one from Alexandria in space group I4/mmm, lies 30 meV per atom below the crystal. That structure has a formation energy of −0.187 eV per atom and 11.5 Å³ per atom, and is listed with 5 atoms in its primitive cell. On its own mesh of k-points, that structure's gap is zero in r²SCAN."]}, "run_times": {"relaxation_and_ground_state": ["The learned potential PET-OMat, first guess at the structure, which DFT may not use (5 atoms): 7 s on 4 vCPUs (Intel Xeon).", "r²SCAN single point, 11 runs: from 6 s (5 atoms, 196 k-points, spin-polarised) to 16 s (5 atoms, 1,600 k-points, spin-polarised) on 4 vCPUs (AMD EPYC), summing to 1.8 min.", "r²SCAN single point, 11 runs (spin-polarised): from 8 s (10 atoms, 400 k-points, light settings) to 29 s (20 atoms, 400 k-points) on 16 vCPUs, summing to 2.2 min.", "r²SCAN relaxation, 7 runs (spin-polarised): from 6 s (5 atoms, 675 k-points, 6 steps) to 74 s (20 atoms, 400 k-points, 8 steps) on 16 vCPUs, summing to 2.9 min.", "r²SCAN single point (5 atoms, 800 k-points, spin-polarised, light settings): 1.8 min on 4 vCPUs (AMD EPYC).", "r²SCAN single point (10 atoms, 400 k-points, spin-polarised, light settings): 68 s on 16 vCPUs (AMD EPYC).", "r²SCAN single point, with its SCF unconverged (10 atoms, 400 k-points, spin-polarised, light settings): 2.5 min on 4 vCPUs (AMD EPYC).", "r²SCAN single point with band energies (5 atoms, 1,600 k-points, bands at 366 k-points, spin-polarised): 12 s on 16 vCPUs (AMD EPYC).", "Together these used 2.1 vCPU-hours."]}}